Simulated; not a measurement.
{"formula": "TaC10N2H10Cl4", "space_group": "C2/m", "property": "electric field gradients and quadrupole couplings", "method": {"name": "r²SCAN+rVV10", "program": "dft", "known_error": "In our tests on 74 crystals, none a known magnet or with a U, 83 quadrupole couplings lay typically 10% from the measured ones, but small ones can be far off, and in four salts with nearly degenerate d orbitals Fe's Mössbauer splittings were mostly 1.6 to 3 times too large."}, "notes": ["The gradients are for atoms at rest. Vzz is the tensor's principal value of largest size. A coupling is the size of eQVzz/h, for the isotope's tabulated quadrupole moment Q (Stone, IAEA, INDC(NDS)-0833, 2021). A site's number counts its element's sites in the structure's order.", "Spin–orbit coupling is left out, which can move the gradients at and beside Ta. In our tests it moved some heavy elements' by next to nothing, and Bi's in Bi₂Se₃ by over half.", "The gradients are those of the magnetic state, whose order, uneven filling of the orbitals or slight distortion can give a site a gradient or an asymmetry that the structure's symmetry forbids. Where it makes a site's atoms differ, the largest is given. An NQR line leaves out the hyperfine field of that order, which would split it.", "Our tests had no ²H, and no ¹⁴N in a molecule. Where water or a CH₃, NH₃ or NH₄ group turns, a measured coupling is an average, and can be far smaller.", "The remaining notes are on the crystal's structure and ground state.", "Without a U, the gap in r²SCAN+rVV10 of a compound with moments on an open d shell can be several times too narrow.", "The magnetic orders were compared without spin–orbit coupling, which is strong on Ta, and can change which is lowest.", "r²SCAN+rVV10 can choose the wrong magnetic order, or give one to a crystal that really has none."], "structure": {"cell": {"a": 14.244, "b": 7.068, "c": 7.182, "beta": 116.14}, "sites": [["N", "4i", 0.1471, 0, 0.2876], ["H", "4i", 0.0705, 0, 0.4749], ["H", "4i", 0.2308, 0, 0.8036], ["H", "4i", 0.2399, 0, 0.1318], ["H", "4i", 0.405, 0, 0.7954], ["H", "4i", 0.4071, 0, 0.4477], ["Ta", "2a", 0, 0, 0], ["C", "4i", 0.1464, 0, 0.4752], ["C", "4i", 0.2368, 0, 0.6587], ["C", "4i", 0.2412, 0, 0.2833], ["C", "4i", 0.333, 0, 0.6535], ["C", "4i", 0.3344, 0, 0.4614], ["Cl", "8j", 0.0702, 0.2336, 0.8596]], "relaxed_in": "r²SCAN+rVV10", "starting_structure": "a measured one from the Crystallography Open Database"}, "values": {"sites": {"N": {"Vzz_1e21_V_per_m2": -4.89, "asymmetry": 0.14, "isotope": "14N", "quadrupole_coupling_size_MHz": 2.42, "highest_NQR_line_MHz": 1.89}, "H1": {"Vzz_1e21_V_per_m2": 2.88, "asymmetry": 0.1, "isotope": "2H", "quadrupole_coupling_size_MHz": 0.199, "highest_NQR_line_MHz": 0.154}, "H2": {"Vzz_1e21_V_per_m2": 2.92, "asymmetry": 0.05, "isotope": "2H", "quadrupole_coupling_size_MHz": 0.202, "highest_NQR_line_MHz": 0.154}, "H3": {"Vzz_1e21_V_per_m2": 2.87, "asymmetry": 0.1, "isotope": "2H", "quadrupole_coupling_size_MHz": 0.198, "highest_NQR_line_MHz": 0.154}, "H4": {"Vzz_1e21_V_per_m2": 2.84, "asymmetry": 0.04, "isotope": "2H", "quadrupole_coupling_size_MHz": 0.196, "highest_NQR_line_MHz": 0.149}, "H5": {"Vzz_1e21_V_per_m2": 2.91, "asymmetry": 0.06, "isotope": "2H", "quadrupole_coupling_size_MHz": 0.201, "highest_NQR_line_MHz": 0.154}, "Ta": {"Vzz_1e21_V_per_m2": 24.8, "asymmetry": 0.3, "isotope": "181Ta", "quadrupole_coupling_size_MHz": 1905, "highest_NQR_line_MHz": 404}, "C1": {"Vzz_1e21_V_per_m2": -2.9, "asymmetry": 0.8}, "C2": {"Vzz_1e21_V_per_m2": 3.09, "asymmetry": 0.09}, "C3": {"Vzz_1e21_V_per_m2": -2.89, "asymmetry": 0.78}, "C4": {"Vzz_1e21_V_per_m2": 4.08, "asymmetry": 0.05}, "C5": {"Vzz_1e21_V_per_m2": 3.05, "asymmetry": 0.09}, "Cl": {"Vzz_1e21_V_per_m2": 7.44, "asymmetry": 0.21, "Vzz_axis": "towards a neighbouring Ta", "isotope": "35Cl", "quadrupole_coupling_size_MHz": 14.7, "highest_NQR_line_MHz": 7.4}}}, "ground_state": {"method": "r²SCAN+rVV10", "program": "dft", "energy_above_hull_meV_per_atom": 176, "magnetic_order": "antiferromagnetic"}, "notes_on_the_results": {"notes": ["By Löwdin's projections, Cl's p orbital along the axis of Vzz holds 1.72 electrons, and the two across it 1.86 each on average. These counts move charge from anions to cations, so they compare only between sites with like neighbours, and to about 0.03 electron. In our tests an imbalance of under 0.2 electron followed the gradient poorly."]}, "run_times": {"this_property": ["r²SCAN+rVV10 single point with electric field gradients (54 atoms, 64 k-points, spin-polarised): 44 s on 16 vCPUs (AMD EPYC).", "r²SCAN+rVV10 single point (54 atoms, 64 k-points, spin-polarised): 38 s on 16 vCPUs (AMD EPYC).", "Together these used 22 vCPU-minutes."]}}